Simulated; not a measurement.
{"formula": "MgNi3Sn3", "space_group": "R-3", "property": "plasma frequency and Fermi velocity", "method": {"name": "r²SCAN", "program": "The DFT code and BoltzTraP2 26.3.1", "known_error": "In our tests on 28 metals, its plasma frequencies missed the measured ones by 13% in the median and were mostly too high, most of all in the magnets Fe and FeSn, at 1.7 and 2.6 times the measured."}, "notes": ["BoltzTraP2 interpolated the bands from 9900 irreducible k-points. The sums over the Fermi surface are at 300 K, without spin–orbit coupling. The plasma frequency is Drude's, unscreened. All electrons are taken to have one mean free path λ, which isn't calculated. Correlations that make electrons heavier are left out."], "structure": {"cell": {"a": 7.562, "c": 15.206}, "sites": [["Mg", "6c", 0, 0, 0.1685], ["Ni", "18f", 0.0024, 0.3465, 0.445], ["Sn", "18f", 0.0068, 0.3152, 0.609]], "relaxed_in": "r²SCAN", "starting_structure": "a calculated one from the Alexandria database"}, "values": {"plasma_frequency_eV": 4.4, "rms_fermi_velocity_1e5_m_per_s": 6.33, "resistivity_times_mean_free_path_1e-16_ohm_m2": 17.0, "lowest_plasma_frequency_eV": 4.3, "highest_plasma_frequency_eV": 4.58, "resistivity_times_mean_free_path_along_best_axis_1e-16_ohm_m2": 14.3, "resistivity_times_mean_free_path_along_worst_axis_1e-16_ohm_m2": 18.7}, "ground_state": {"method": "r²SCAN", "program": "dft", "energy_above_hull_meV_per_atom": 78, "magnetic_order": "none"}, "notes_on_the_results": {"notes": ["The plasma frequency is 4.30 eV in the ab plane and 4.58 along c, with a root mean square of 4.40. On their own k-mesh, these sums have 0.33 states per eV and atom at the Fermi level.", "The resistivity times λ is 18.7 × 10⁻¹⁶ Ω m² in the ab plane and 14.3 along c, with a harmonic mean of 17.0."]}, "run_times": {"this_property": ["r²SCAN single point with band energies, 23 runs (14 atoms, 6×6×6 k-mesh): from 14 s (bands at 366 k-points) to 88 s (bands at 990 k-points) on 16 vCPUs, summing to 15 min.", "BoltzTraP2, band interpolation and Boltzmann transport, 5 runs (14 atoms, 6 bands): from 6 s (366 irreducible k-points) to 52 s (2,892 irreducible k-points) on 4 vCPUs (AMD EPYC), summing to 89 s.", "BoltzTraP2, band interpolation and Boltzmann transport (14 atoms, 6 bands, 9,900 irreducible k-points): 5.2 min on 32 vCPUs (AMD EPYC).", "Together these used 6.8 vCPU-hours."]}}